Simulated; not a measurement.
{"formula": "BaPrMn2O5", "space_group": "P4/mmm", "property": "altermagnetism and spin splitting", "method": {"name": "r²SCAN+U (U = 1.7 eV on Mn)", "program": "our DFT code", "known_error": "Its classing of a given order agreed with a second analysis for all 137 antiferromagnets in our tests, so it is as sure as the calculated order and structure."}, "notes": ["These values belong to the calculated collinear order, which may well not be the real one, and another order would have others.", "In the calculated order, spins are opposed in all of the Mn–Mn pairs at 3.72 Å and in none at 3.99 Å. The real crystal's pattern can be another.", "The class leaves out the moments of the 4f electrons that are held in the core, and so holds only while those have no order of their own.", "The remaining notes are on the crystal's structure and ground state.", "Pr is calculated as trivalent, with its 4f electrons held in the core, so their moment and levels are left out. Its PAW file is pslibrary's, regenerated with an added f projector that was set by agreement with VASP.", "r²SCAN+U can choose the wrong magnetic order, or give one to a crystal that really has none."], "caution": "The crystal's structure or ground state is in some doubt; see the notes after the results.", "values": {"is_altermagnet_without_4f_moments": false, "largest_spin_moment_within_a_sphere_without_4f_moments_μB": 3.69}, "structure": {"cell": {"a": 3.992, "c": 7.743}, "sites": [["Ba", "1a", 0, 0, 0], ["Pr", "1b", 0, 0, 0.5], ["Mn", "2h", 0.5, 0.5, 0.2596], ["O", "1c", 0.5, 0.5, 0], ["O", "4i", 0, 0.5, 0.3033]], "relaxed_in": "r²SCAN+U (U = 1.7 eV on Mn)", "starting_structure": "a calculated one from the Materials Project"}, "ground_state": {"method": "r²SCAN+U", "program": "our DFT code", "energy_above_hull_meV_per_atom": 0, "magnetic_order_without_4f_moments": "antiferromagnetic", "kind_of_order_is_decided_in_this_method": false}, "notes_on_the_results": {"notes": ["It isn't an altermagnet, since an inversion takes one spin's atoms to the other's, which makes the two spins' bands the same at every k-point. None of the orders that were searched is one.", "The remaining notes are on the crystal's structure and ground state.", "The Mn ions lie on a symmetry axis and, by a rough count from the net moment, may have their d level partly filled, and no run started from a Jahn–Teller distortion that alternates from ion to ion. So r²SCAN+U could have missed a gap that needs such a distortion, or an order of the orbitals or charges.", "The crystal comes out as a metal with its U, which suits insulators: a U favours moments, and an order of charges or orbitals that would open a gap can be missed."]}}